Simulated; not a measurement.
{"formula": "La5Rh2O12", "space_group": "C2/m", "property": "band gap", "method": {"name": "HSE06, without phonons or spin–orbit coupling", "program": "dft", "known_error": "In our one test on a magnet of a 4d or 5d metal HSE06's gap was about 2 eV wider than the measured one, and in 44 magnetic insulators of 3d metals it missed by 0.7 eV on average."}, "notes": ["Whether the gap is direct is judged in the zone of the magnetic cell, which is twice as large as the crystal's primitive cell and folds its bands.", "An atomic sphere holds only a third to three quarters of a 4d or 5d ion's spin.", "The remaining notes are on the crystal's structure and ground state.", "r²SCAN can choose the wrong magnetic order, or give one to a crystal that really has none."], "caution": "Some of these results are doubtful; see the notes after them.", "structure": {"cell": {"a": 12.885, "b": 6.112, "c": 7.705, "beta": 107.15}, "sites": [["La", "2a", 0, 0, 0], ["La", "4i", 0.3083, 0, 0.1437], ["La", "4i", 0.3067, 0, 0.6647], ["Rh", "4h", 0, 0.2453, 0.5], ["O", "4i", 0.0004, 0, 0.6668], ["O", "4i", 0.4989, 0, 0.6691], ["O", "8j", 0.1542, 0.2481, 0.0783], ["O", "8j", 0.1581, 0.2617, 0.5783]], "relaxed_in": "r²SCAN", "starting_structure": "a calculated one from the Alexandria database"}, "values": {"band_gap_eV": 0.67, "gap_type": "indirect", "least_direct_gap_eV": 0.72, "sizes_of_the_largest_moments_within_atomic_spheres_μB": {"Rh": 0.76, "O": 0.15}}, "ground_state": {"method": "r²SCAN", "program": "dft", "energy_above_hull_meV_per_atom": 0, "band_gap_eV": 0.29, "magnetic_order": "antiferromagnetic"}, "notes_on_the_results": {"notes": ["HSE06 can hold up moments and open a false gap in a compound of a 4d or 5d metal that is really a metal, as many ruthenates and molybdates are.", "The remaining notes are on the crystal's structure and ground state.", "The ground state leaves out spin–orbit coupling, which is strong on Rh, and can change or remove the moments, and with them the order and any gap."]}, "run_times": {"this_property": ["HSE06 single point with band energies, 3 runs (38 atoms, 18 k-points, bands at 7 k-points, spin-polarised): 91 to 96 s each on 32 vCPUs (AMD EPYC), summing to 4.7 min.", "PBEsol+U single point, 5 runs (38 atoms, 4 k-points, spin-polarised): 14 to 36 s each on 4 vCPUs (AMD EPYC), summing to 2.1 min.", "PBEsol+U search for the lowest filling of the orbitals (38 atoms, 4 k-points, spin-polarised, light settings): 4.7 min on 4 vCPUs (AMD EPYC).", "Together these used 2.9 vCPU-hours."]}}